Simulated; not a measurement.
{"formula": "Ni7Ir2Cu2", "space_group": "P-1", "property": "Bader charges", "method": {"name": "r²SCAN, with Bader's analysis of the density", "program": "our DFT code", "known_error": "In our tests on over 100 crystals, our DFT code's and VASP's mean charges of an element differed by 0.01 e in the median, and by about 0.3 e at most, in perchlorates, where our DFT code's match a calculation with all the electrons."}, "notes": ["Sites are numbered by element in the order of the structure's list, and are given only where an element's atoms differ by 0.05 e or more.", "A Bader charge is not an oxidation state: in a salt it's usually smaller, and in an alloy it also counts how the atoms share the space.", "Our own script averages the atoms' charges, and gives any maximum of the density on a bond between two like atoms of a non-metal or metalloid to those atoms.", "Electrons between the atoms, as in an electride, count as an atom's unless the density has a maximum there.", "The values leave out spin–orbit coupling.", "The remaining notes are on the crystal's structure and ground state.", "r²SCAN can give a metal moments that are too large, or that the real one lacks, and can choose the wrong order."], "values": {"mean_charges_e": {"Ni": 0.1, "Ir": -0.49, "Cu": 0.14}, "charges_of_unlike_sites_e": {"Ni1": 0.08, "Ni2": 0.13, "Ni3": 0.07, "Ni4": 0.1}, "mean_basin_volumes_Å3": {"Ni": 10.6, "Ir": 16.0, "Cu": 10.3}}, "structure": {"cell": {"a": 4.381, "b": 5.643, "c": 5.698, "alpha": 107.73, "beta": 97.01, "gamma": 104.88}, "sites": [["Ni", "1a", 0, 0, 0], ["Ni", "2i", 0.1818, 0.735, 0.6427], ["Ni", "2i", 0.2739, 0.0862, 0.4567], ["Ni", "2i", 0.4617, 0.8245, 0.0952], ["Ir", "2i", 0.3636, 0.4504, 0.2729], ["Cu", "2i", 0.0831, 0.3564, 0.8143]], "relaxed_in": "r²SCAN", "starting_structure": "a calculated one from the Alexandria database"}, "ground_state": {"method": "r²SCAN", "program": "our DFT code", "energy_above_hull_meV_per_atom": 52, "magnetic_order": "ferromagnetic"}, "run_times": {"this_property": ["Our DFT code, r²SCAN single point with Bader charges (11 atoms, 768 k-points, spin-polarised): 4.7 min on 16 vCPUs (Intel Xeon)."]}}